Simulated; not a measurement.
{"formula": "C4H4N2NiO10V4", "space_group": "Cmcm", "property": "band gap and magnetic moments under pressure", "method": {"name": "r²SCAN+rVV10, from cells of slightly less and more volume with the shape and atoms relaxed, at 0 K", "program": "dft", "known_error": "In our tests of r²SCAN on nine mostly stiff crystals without moments, the gap's dE/d ln V was on average 1.0 eV from the measured one and its dE/dP 7 meV per GPa, though a soft crystal's error per GPa can be many times that, and those tests say nothing of a magnet's slopes."}, "notes": ["The remaining notes are on the crystal's structure and ground state.", "Without a U, the gap in r²SCAN+rVV10 of a compound with moments on an open d shell can be several times too narrow.", "r²SCAN+rVV10 can choose the wrong magnetic order, or give one to a crystal that really has none."], "caution": "Some of these results are doubtful; see the notes after them.", "values": {"gap_slope_with_pressure_meV_per_GPa": -6.6, "gap_slope_with_log_volume_eV": 0.44, "least_direct_gap_slope_with_log_volume_eV": -0.14, "log_moment_slope_with_log_volume": 0.12, "hydrostatic_bulk_modulus_GPa": 66.9}, "structure": {"cell": {"a": 14.051, "b": 6.81, "c": 11.488}, "sites": [["Ni", "4c", 0, 0.1926, 0.25], ["V", "16h", 0.2102, 0.1378, 0.1052], ["C", "8f", 0, 0.2062, 0.6503], ["C", "8f", 0, 0.4093, 0.651], ["O", "8g", 0.245, 0.6154, 0.25], ["O", "16h", 0.0981, 0.1928, 0.1242], ["O", "16h", 0.2208, 0.1322, 0.5693], ["N", "4c", 0, 0.4901, 0.25], ["N", "4c", 0, 0.8942, 0.25], ["H", "8f", 0, 0.1246, 0.5695], ["H", "8f", 0, 0.4957, 0.5727]], "relaxed_in": "r²SCAN+rVV10", "starting_structure": "a measured one from the Crystallography Open Database"}, "ground_state": {"method": "r²SCAN+rVV10", "program": "dft", "energy_above_hull_meV_per_atom": 118, "band_gap_eV": 0.79, "magnetic_order": "ferromagnetic"}, "notes_on_the_results": {"notes": ["With 2% less and more volume (steps of 0.02 in ln V), and the shape and atoms relaxed, in the same magnetic order, the pressure changes by +1.36 and −1.32 GPa, which is a bulk modulus of 66.9 GPa. Each 1% of volume changes a by 0.57%, b by 0.26% and c by 0.17%.", "The r²SCAN+rVV10 gap changes by −9 meV when squeezed and by +9 meV when stretched, so dE/d ln V is 0.44 eV and dE/dP is −6.6 meV per GPa.", "The least direct gap changes by +3 meV when squeezed and by −3 meV when stretched, so its dE/d ln V is −0.14 eV and its dE/dP is 2.1 meV per GPa.", "The integral of the spin density's size, which is 0.20 μB per atom, changes by −0.24% when squeezed and by +0.25% when stretched, so d ln m/d ln V is 0.12. The net moment doesn't change.", "Its elastic constants didn't settle whether the structure is mechanically stable, and these results are for it with its symmetry kept.", "A slope of under 1 eV in the volume is within the method's error, so even its sign is unsure."]}, "run_times": {"this_property": ["r²SCAN+rVV10 relaxation in a fixed cell, 6 runs (50 atoms, 80 k-points, spin-polarised): from 46 s (2 steps) to 3.3 min (7 steps) on 16 vCPUs, summing to 12 min.", "r²SCAN+rVV10 single point with band energies, 3 runs (50 atoms, 80 k-points, spin-polarised): from 30 s (bands at 25 k-points) to 38 s (bands at 26 k-points) on 16 vCPUs (AMD EPYC), summing to 1.8 min.", "Together these used 3.7 vCPU-hours."]}}